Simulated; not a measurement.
{"formula": "La3RhPt8", "space_group": "R-3m", "property": "plasma frequency and Fermi velocity", "method": {"name": "r²SCAN", "program": "The DFT code and BoltzTraP2 26.3.1", "known_error": "In our tests on 28 metals, its plasma frequencies missed the measured ones by 13% in the median and were mostly too high, most of all in the magnets Fe and FeSn, at 1.7 and 2.6 times the measured."}, "notes": ["BoltzTraP2 interpolated the bands from 98 irreducible k-points. The sums over the Fermi surface are at 300 K, without spin–orbit coupling. The plasma frequency is Drude's, unscreened. All electrons are taken to have one mean free path λ, which isn't calculated. Correlations that make electrons heavier are left out."], "values": {"plasma_frequency_eV": 2.92, "rms_fermi_velocity_1e5_m_per_s": 2.82, "resistivity_times_mean_free_path_1e-16_ohm_m2": 17.5, "lowest_plasma_frequency_eV": 2.19, "highest_plasma_frequency_eV": 3.23, "resistivity_times_mean_free_path_along_best_axis_1e-16_ohm_m2": 14.5, "resistivity_times_mean_free_path_along_worst_axis_1e-16_ohm_m2": 30.3}, "structure": {"cell": {"a": 5.44, "c": 26.912}, "sites": [["La", "3a", 0, 0, 0], ["La", "6c", 0, 0, 0.1407], ["Rh", "3b", 0, 0, 0.5], ["Pt", "6c", 0, 0, 0.3325], ["Pt", "18h", 0.1659, 0.8341, 0.249]], "relaxed_in": "r²SCAN", "starting_structure": "a calculated one from the Open Quantum Materials Database"}, "ground_state": {"method": "r²SCAN", "program": "dft", "energy_above_hull_meV_per_atom": 11, "magnetic_order": "none"}, "notes_on_the_results": {"notes": ["The plasma frequency is 3.23 eV in the ab plane and 2.19 along c, with a root mean square of 2.92. On their own k-mesh, these sums have 0.79 states per eV and atom at the Fermi level.", "The resistivity times λ is 14.5 × 10⁻¹⁶ Ω m² in the ab plane and 30.3 along c, with a harmonic mean of 17.5."]}, "run_times": {"this_property": ["r²SCAN single point with band energies (12 atoms, 196 k-points, bands at 48 k-points): 29 s on 4 vCPUs (AMD EPYC).", "r²SCAN single point with band energies, 2 runs (12 atoms, 196 k-points): 9 s (bands at 98 k-points) and 27 s (bands at 320 k-points) on 16 vCPUs (AMD EPYC).", "BoltzTraP2, band interpolation and Boltzmann transport, 2 runs (12 atoms, 9 bands): 3 s (48 irreducible k-points) and 3 s (98 irreducible k-points) on 4 vCPUs (AMD EPYC).", "Together these used 12 vCPU-minutes."]}}